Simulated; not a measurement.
{"formula": "Y4CuSn8", "space_group": "Pmm2", "property": "optical response and colour of a metal", "method": {"name": "r²SCAN", "program": "dft", "known_error": "In our tests on 21 metals, its reflectance near 633 nm missed the measured one by 4 percentage points in the median, but by 19 to 28 in copper, TiN and AuAl₂, and in an earlier test by 38 in VN."}, "notes": ["The spectrum is that of independent particles, without local fields or spin–orbit coupling. The free electrons' damping isn't calculated, but taken as 0.1 eV. The transitions between bands are smeared by 0.1 eV, and their lifetimes, which would smooth peaks and dips, are left out.", "A reflectance is a flat surface's at normal incidence, and the colour is that of its mirror reflection in daylight. They and ε are means over polarisations. The film is free-standing and has that mean ε, and the sunlight is AM1.5G. The sphere is far smaller than the wavelength, and a value for a range is a mean over photon energy.", "The lowest plasmon is taken as the first energy at which ε₁ rises through zero with an ε₂ under 2, or under 5 if that zero is sharp. The strongest peak of energy loss can lie far higher. Over 8 eV ε₁ often grazes zero, so the plasmon can be many eV wide, and another zero could have counted. Its energy hasn't been tested against measurement."], "values": {"unscreened_plasma_energy_of_free_electrons_eV": 4.01, "least_unscreened_plasma_energy_over_polarisations_eV": 2.1, "polarisation_of_plasmon_and_onset": "along a", "lowest_plasmon_eV": 13.73, "interband_onset_eV": null, "reflectance_percent": {"450 nm": 53, "550 nm": 54, "633 nm": 56, "650 nm": 56}, "permittivity_at_633_nm": {"ε1": -1.4, "ε2": 20}, "interband_ε2": {"0.5 eV": 73, "0.75 eV": 46, "1 eV": 33, "1.25 eV": 33, "1.5 eV": 24, "2 eV": 20, "3 eV": 15, "5 eV": 7.7}, "plasmonic_quality_−ε1/ε2_at_633_nm": 0.07, "colour_CIELAB": {"L*": 79, "a*": 0, "b*": 1, "C*": 1}, "sunlight_absorbed_by_an_opaque_piece_percent": 39, "daylight_through_a_10_nm_film_percent": 23, "width_of_hyperbolic_range_eV": 0.0, "absorption_of_a_small_sphere_in_water_um2_per_um3": {"400 to 700 nm": 15, "700 to 1350 nm": 5.2}, "mean_interband_ε2_from_800_to_2500_nm": 39}, "structure": {"cell": {"a": 4.326, "b": 4.385, "c": 17.347}, "sites": [["Y", "1a", 0, 0, 0], ["Y", "1b", 0, 0.5, 0.4866], ["Y", "1c", 0.5, 0, 0.1993], ["Y", "1d", 0.5, 0.5, 0.7007], ["Cu", "1a", 0, 0, 0.773], ["Sn", "1a", 0, 0, 0.3454], ["Sn", "1a", 0, 0, 0.6306], ["Sn", "1b", 0, 0.5, 0.1608], ["Sn", "1b", 0, 0.5, 0.8569], ["Sn", "1c", 0.5, 0, 0.5201], ["Sn", "1c", 0.5, 0, 0.859], ["Sn", "1d", 0.5, 0.5, 0.0466], ["Sn", "1d", 0.5, 0.5, 0.3394]], "relaxed_in": "r²SCAN", "starting_structure": "a guess, made by putting other elements into another crystal's structure, and relaxing or resizing it with learned potentials"}, "ground_state": {"method": "r²SCAN", "program": "dft", "energy_above_hull_meV_per_atom": 24, "magnetic_order": "none"}, "notes_on_the_results": {"notes": ["The free electrons' plasma energy is 4.01 eV (5.0 along a, 4.4 along b and 2.1 along c). The plasmon is given for light polarised along a, where the crystal conducts best. That polarisation's ε₁ first rises through zero at 2.50 eV, but with an ε₂ of 17 that is too damped to count as a plasmon. The lowest zero that is sharp, or has little loss, is the plasmon at 13.73 eV.", "For light polarised along a, the ε₂ of the transitions between bands is already over 1 at 0.3 eV, the lowest energy that is looked at, so no onset is given. A clear window, in which it stays under 1 just above the plasmon, is looked for only where the plasmon lies under 5 eV.", "At 633 nm, by axis, ε is −3.7 + 20i along a, −3.6 + 18i along b and 3.1 + 22i along c. Depending on the polarisation, it reflects 57% along a, 56% along b and 53% along c, a contrast of 4 points.", "The absorption of a small sphere of it in water has no strong, clear peak between 0.5 and 5 eV, but rises to 68 μm² per μm³ by 5 eV. The sphere's plasmon needs ε₁ near −3.5 and a small ε₂.", "From 1.55 eV to 2.36 eV, ε₁ is negative for one polarisation and positive for another, and that is the widest of several such stretches. But to count as hyperbolic it has to be larger in size than ε₂ in both, and no such range is 0.05 eV wide. Within that stretch it comes nearest at 1.92 eV, where ε is −3.7 + 20i along a, −3.5 + 19i along b and 3.2 + 22i along c."]}, "run_times": {"this_property": ["r²SCAN single point with independent-particle optics (13 atoms, 196 k-points, 98-point k-mesh for the optics, 200 bands, k·p interpolation between the k-points): 3.8 min on 4 vCPUs (AMD EPYC)."]}}